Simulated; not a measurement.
{"material": "monolayer α-In₂Se₃ (octahedral In down) on Al(100)", "family": "contacts to monolayer semiconductors", "design": {"channel": "octa-down-In2Se3", "contact": "Al", "face": "(100)"}, "system": "monolayer α-In₂Se₃ (octahedral In down) on Al(100)", "channel": "α-In₂Se₃ (octahedral In down)", "contact": "Al", "contact_structure": "fcc", "contact_face": "(100)", "method": "One unstrained sheet on a slab of the contact, relaxed in r²SCAN+rVV10 by our DFT code, with 0.1 eV of Gaussian smearing, from a structure that the learned potential PET-MAD had chosen and relaxed. The free sheet's HSE06 band edges, with spin–orbit shifts from r²SCAN in VASP, are placed by the electrostatic potential at the sheet's innermost atoms. The values are the cells' weighted mean.", "check_against_measurements": {"summary": "Against published spectra of 18 monolayers on clean conductors (such as those of Bruix et al.), hole barriers were 0.20 eV off (root mean square, and 0.64 at worst), and the change from one channel to another 0.13 eV off, while three monolayer transistors' electron barriers (Xing et al. and Liu et al.) were 0.16 to 0.63 eV under the calculated ones. The change from one contact to another is much less sure: in those spectra it was 0.23 eV off, no better than predicting no change (0.20), and in devices, mostly of thicker flakes that were calculated as one sheet, it was 0.34 eV off against 0.42, a gain that rests on one laboratory's series, with only 5 of 14 large calculated changes measured at half their size or more. One more measured contact gave no result, as its relaxation didn't settle. A later comparison, with one spectrum each of MoSSe, WSSe, PtTe₂, phosphorene, arsenene and PbI₂ (such as that of Sakano et al.), was worse: their hole barriers were 0.38 eV off (0.73 for phosphorene), and a change of channel 0.41 eV, against 0.73 for predicting none. Beyond those, only the dichalcogenides of Mo and W, PtSe₂, InSe and GaSe were compared. The other properties, the metallic compounds and most of the other contacts weren't.", "properties": {"electron barrier": {"bar": "missed, with an error of 0.23 eV in a change of contact in spectra, against 0.20 for predicting no change, though it met the bar in devices and, over all the spectra, for a change of channel", "least_change_taken_as_resolved": "0.45 eV"}, "hole barrier": {"bar": "missed, with an error of 0.23 eV in a change of contact in spectra, against 0.20 for predicting no change, though it met the bar in devices and, over all the spectra, for a change of channel", "least_change_taken_as_resolved": "0.45 eV"}}, "failed": {"a barrier's change between two contacts, against spectra": "an error in a change of 0.23 eV, against a bar of 0.40 and 0.20 for predicting no change, though it beat that against devices"}}, "limits": "This is an ideal, clean and static contact to an undoped sheet, unlike a metal that is evaporated straight onto one. The free sheet's edges are moved rigidly, which leaves out the contact's screening of the gap and the mixing of their states. Barriers read from transistors can be far lower. Only pure Fe, Co and Ni have spin, and no charge density wave is looked for, though a contact's free top layer can relax into one. The sheet can shift one thin slab's work function by up to about 0.3 eV.", "notes": ["its edges are moved with the potential at its middle, so once carriers enter a band that lies on one side, the barriers can be off by about 0.3 eV"], "caution": "Some of these results are doubtful; see the notes after them.", "definitions": "The electron barrier is the sheet's conduction edge less the Fermi level, and the hole barrier the Fermi level less its valence edge. The spacing is between the two facing planes of atoms. The work of separation parts the two without letting either relax.", "free_sheet": {"structure": "α", "lattice_A": [4.028, 4.028], "ionisation_energy_eV": 6.893, "electron_affinity_eV": 5.355}, "values": {"electron_barrier_eV": 0.271, "hole_barrier_eV": 1.267, "work_function_of_slab_underside_eV": 4.347, "vacuum_level_change_on_adding_sheet_eV": 0.137, "rigid_work_of_separation_J_per_m2": 3.783, "spacing_between_outer_planes_A": 1.82}, "cells": [{"contact_thickness": "5 planes", "contact_strains": [0.0098, -0.0283], "area_A2": 70.25, "weight": 0.5, "values": {"electron_barrier_eV": 0.332, "hole_barrier_eV": 1.206, "work_function_of_slab_underside_eV": 4.323, "vacuum_level_change_on_adding_sheet_eV": 0.193, "rigid_work_of_separation_J_per_m2": 4.15, "spacing_between_outer_planes_A": 1.785}, "largest_force_eV_per_A": 0.093, "structure_from_learned_potential": {"cell_A": [[4.028, 0.0, 0.0], [-2.014, 17.441, 0.0], [0.0, 0.0, 31.457]], "symbols": ["Se", "In", "Se", "In", "Se", "Se", "In", "Se", "In", "Se", "Se", "In", "Se", "In", "Se", "Se", "In", "Se", "In", "Se", "Se", "In", "Se", "In", "Se", "Al", "Al", "Al", "Al", "Al", "Al", "Al", "Al", "Al", "Al", "Al", "Al", "Al", "Al", "Al", "Al", "Al", "Al", "Al", "Al", "Al", "Al", "Al", "Al", "Al", "Al", "Al", "Al", "Al", "Al", "Al", "Al", "Al", "Al", "Al", "Al", "Al", "Al", "Al", "Al", "Al", "Al", "Al", "Al", "Al"], "positions_A": [[2.975, 17.084, 24.426], [2.949, 19.406, 23.164], [3.119, 19.354, 20.61], [5.147, 18.197, 19.011], [3.089, 16.917, 17.389], [4.969, 20.562, 24.397], [4.938, 22.9, 23.179], [5.056, 22.881, 20.626], [7.077, 21.704, 18.999], [5.05, 20.452, 17.266], [2.933, 24.046, 24.43], [2.978, 26.371, 23.211], [2.981, 26.371, 20.645], [4.962, 25.196, 19.024], [2.962, 24.087, 17.284], [4.99, 27.526, 24.451], [4.96, 29.85, 23.24], [5.156, 29.833, 20.68], [7.207, 28.662, 19.081], [5.126, 27.593, 17.411], [2.955, 31.018, 24.457], [2.975, 33.343, 23.233], [3.009, 33.325, 20.665], [5.011, 32.15, 19.118], [3.064, 30.982, 17.558], [2.012, 1.919, 15.134], [-0.025, -0.0, 15.121], [2.038, 5.797, 15.114], [0.014, 3.889, 15.095], [1.978, 9.682, 15.131], [0.013, 7.764, 15.123], [2.039, 13.566, 15.171], [-0.021, 11.629, 15.15], [-0.001, 15.504, 15.143], [0.0, 1.938, 13.136], [0.0, 17.441, 13.136], [0.0, 5.814, 13.136], [2.014, 3.876, 13.136], [0.0, 9.69, 13.136], [2.014, 7.752, 13.136], [0.0, 13.565, 13.136], [2.014, 11.627, 13.136], [2.014, 15.503, 13.136], [2.014, 1.938, 11.098], [0.0, 0.0, 11.098], [2.014, 5.814, 11.098], [0.0, 3.876, 11.098], [2.014, 9.69, 11.098], [0.0, 7.752, 11.098], [2.014, 13.565, 11.098], [0.0, 11.627, 11.098], [0.0, 15.503, 11.098], [0.0, 1.938, 9.047], [0.0, 17.441, 9.047], [0.0, 5.814, 9.047], [2.014, 3.876, 9.047], [0.0, 9.69, 9.047], [2.014, 7.752, 9.047], [0.0, 13.565, 9.047], [2.014, 11.627, 9.047], [2.014, 15.503, 9.047], [2.014, 1.938, 7.0], [-2.014, 17.441, 7.0], [2.014, 5.814, 7.0], [0.0, 3.876, 7.0], [2.014, 9.69, 7.0], [0.0, 7.752, 7.0], [2.014, 13.565, 7.0], [0.0, 11.627, 7.0], [0.0, 15.503, 7.0]]}, "structure_after_dft": {"cell_A": [[4.028, 0.0, 0.0], [-2.014, 17.441, 0.0], [0.0, 0.0, 31.457]], "symbols": ["Se", "In", "Se", "In", "Se", "Se", "In", "Se", "In", "Se", "Se", "In", "Se", "In", "Se", "Se", "In", "Se", "In", "Se", "Se", "In", "Se", "In", "Se", "Al", "Al", "Al", "Al", "Al", "Al", "Al", "Al", "Al", "Al", "Al", "Al", "Al", "Al", "Al", "Al", "Al", "Al", "Al", "Al", "Al", "Al", "Al", "Al", "Al", "Al", "Al", "Al", "Al", "Al", "Al", "Al", "Al", "Al", "Al", "Al", "Al", "Al", "Al", "Al", "Al", "Al", "Al", "Al", "Al"], "positions_A": [[3.026, 17.13, 25.096], [3.046, 19.366, 23.682], [3.123, 19.349, 21.155], [5.17, 18.086, 19.574], [3.511, 17.21, 16.66], [5.062, 20.595, 24.848], [5.037, 22.882, 23.536], [4.966, 22.88, 21.007], [6.972, 21.603, 19.439], [4.875, 20.51, 16.825], [3.02, 24.042, 24.777], [2.996, 26.385, 23.583], [2.837, 26.406, 21.059], [4.809, 25.229, 19.416], [2.531, 23.656, 16.686], [5.004, 27.487, 24.876], [5.062, 29.881, 23.788], [5.118, 29.882, 21.264], [7.166, 28.812, 19.566], [5.725, 27.269, 16.668], [3.05, 30.992, 25.08], [3.028, 33.355, 23.917], [2.971, 33.338, 21.398], [4.97, 32.261, 19.721], [2.31, 30.973, 16.666], [1.992, 1.846, 14.969], [-0.068, -0.052, 14.834], [2.088, 5.842, 14.889], [0.039, 3.917, 14.948], [1.989, 9.725, 14.884], [0.014, 7.835, 14.933], [2.036, 13.553, 14.889], [0.003, 11.645, 14.946], [-0.022, 15.465, 14.948], [0.0, 1.938, 12.956], [0.0, 17.441, 12.956], [0.0, 5.814, 12.956], [2.014, 3.876, 12.956], [0.0, 9.69, 12.956], [2.014, 7.752, 12.956], [0.0, 13.565, 12.956], [2.014, 11.627, 12.956], [2.014, 15.503, 12.956], [2.014, 1.938, 10.941], [0.0, 0.0, 10.941], [2.014, 5.814, 10.941], [0.0, 3.876, 10.941], [2.014, 9.69, 10.941], [0.0, 7.752, 10.941], [2.014, 13.565, 10.941], [0.0, 11.627, 10.941], [0.0, 15.503, 10.941], [0.0, 1.938, 8.919], [0.0, 17.441, 8.919], [0.0, 5.814, 8.919], [2.014, 3.876, 8.919], [0.0, 9.69, 8.919], [2.014, 7.752, 8.919], [0.0, 13.565, 8.919], [2.014, 11.627, 8.919], [2.014, 15.503, 8.919], [2.014, 1.938, 6.891], [-2.014, 17.441, 6.891], [2.014, 5.814, 6.891], [0.0, 3.876, 6.891], [2.014, 9.69, 6.891], [0.0, 7.752, 6.891], [2.014, 13.565, 6.891], [0.0, 11.627, 6.891], [0.0, 15.503, 6.891]]}}, {"contact_thickness": "6 planes", "contact_strains": [0.0098, -0.0283], "area_A2": 70.25, "weight": 0.5, "values": {"electron_barrier_eV": 0.21, "hole_barrier_eV": 1.327, "work_function_of_slab_underside_eV": 4.371, "vacuum_level_change_on_adding_sheet_eV": 0.082, "rigid_work_of_separation_J_per_m2": 3.415, "spacing_between_outer_planes_A": 1.855}, "largest_force_eV_per_A": 0.023, "structure_from_learned_potential": {"cell_A": [[4.028, 0.0, 0.0], [-2.014, 17.441, 0.0], [0.0, 0.0, 33.49]], "symbols": ["Se", "In", "Se", "In", "Se", "Se", "In", "Se", "In", "Se", "Se", "In", "Se", "In", "Se", "Se", "In", "Se", "In", "Se", "Se", "In", "Se", "In", "Se", "Al", "Al", "Al", "Al", "Al", "Al", "Al", "Al", "Al", "Al", "Al", "Al", "Al", "Al", "Al", "Al", "Al", "Al", "Al", "Al", "Al", "Al", "Al", "Al", "Al", "Al", "Al", "Al", "Al", "Al", "Al", "Al", "Al", "Al", "Al", "Al", "Al", "Al", "Al", "Al", "Al", "Al", "Al", "Al", "Al", "Al", "Al", "Al", "Al", "Al", "Al", "Al", "Al", "Al"], "positions_A": [[2.993, 9.399, 26.488], [2.974, 11.717, 25.226], [3.078, 11.698, 22.664], [5.102, 10.546, 21.079], [3.036, 9.295, 19.53], [4.992, 12.884, 26.443], [4.977, 15.218, 25.214], [5.021, 15.208, 22.658], [7.037, 14.042, 21.031], [5.022, 12.768, 19.333], [2.969, 16.366, 26.46], [3.002, 18.693, 25.24], [2.99, 18.696, 22.675], [4.974, 17.525, 21.046], [2.971, 16.39, 19.31], [5.014, 19.845, 26.485], [4.983, 22.168, 25.272], [5.139, 22.162, 22.711], [7.189, 20.989, 21.104], [5.121, 19.923, 19.431], [2.977, 23.337, 26.49], [2.992, 25.668, 25.283], [2.993, 25.67, 22.715], [4.998, 24.483, 21.164], [3.056, 23.332, 19.606], [1.981, 1.929, 17.155], [0.007, 0.014, 17.142], [2.042, 5.82, 17.206], [-0.021, 3.883, 17.17], [1.99, 9.68, 17.181], [0.006, 7.753, 17.15], [2.032, 13.572, 17.125], [0.001, 11.609, 17.166], [0.022, 15.48, 17.145], [0.0, 1.938, 15.158], [0.0, 17.441, 15.158], [0.0, 5.814, 15.158], [2.014, 3.876, 15.158], [0.0, 9.69, 15.158], [2.014, 7.752, 15.158], [0.0, 13.565, 15.158], [2.014, 11.627, 15.158], [2.014, 15.503, 15.158], [2.014, 1.938, 13.131], [0.0, 0.0, 13.131], [2.014, 5.814, 13.131], [0.0, 3.876, 13.131], [2.014, 9.69, 13.131], [0.0, 7.752, 13.131], [2.014, 13.565, 13.131], [0.0, 11.627, 13.131], [0.0, 15.503, 13.131], [0.0, 1.938, 11.088], [0.0, 17.441, 11.088], [0.0, 5.814, 11.088], [2.014, 3.876, 11.088], [0.0, 9.69, 11.088], [2.014, 7.752, 11.088], [0.0, 13.565, 11.088], [2.014, 11.627, 11.088], [2.014, 15.503, 11.088], [2.014, 1.938, 9.048], [-2.014, 17.441, 9.048], [2.014, 5.814, 9.048], [0.0, 3.876, 9.048], [2.014, 9.69, 9.048], [0.0, 7.752, 9.048], [2.014, 13.565, 9.048], [0.0, 11.627, 9.048], [0.0, 15.503, 9.048], [0.0, 1.938, 7.0], [2.014, 0.0, 7.0], [0.0, 5.814, 7.0], [2.014, 3.876, 7.0], [0.0, 9.69, 7.0], [2.014, 7.752, 7.0], [0.0, 13.565, 7.0], [2.014, 11.627, 7.0], [2.014, 15.503, 7.0]]}, "structure_after_dft": {"cell_A": [[4.028, 0.0, 0.0], [-2.014, 17.441, 0.0], [0.0, 0.0, 33.49]], "symbols": ["Se", "In", "Se", "In", "Se", "Se", "In", "Se", "In", "Se", "Se", "In", "Se", "In", "Se", "Se", "In", "Se", "In", "Se", "Se", "In", "Se", "In", "Se", "Al", "Al", "Al", "Al", "Al", "Al", "Al", "Al", "Al", "Al", "Al", "Al", "Al", "Al", "Al", "Al", "Al", "Al", "Al", "Al", "Al", "Al", "Al", "Al", "Al", "Al", "Al", "Al", "Al", "Al", "Al", "Al", "Al", "Al", "Al", "Al", "Al", "Al", "Al", "Al", "Al", "Al", "Al", "Al", "Al", "Al", "Al", "Al", "Al", "Al", "Al", "Al", "Al", "Al"], "positions_A": [[3.117, 9.499, 27.069], [3.135, 11.557, 25.385], [3.268, 11.711, 22.847], [5.325, 10.262, 21.43], [3.522, 9.485, 18.768], [5.155, 12.851, 26.489], [5.139, 15.105, 25.142], [5.136, 15.187, 22.597], [7.154, 13.898, 21.082], [5.121, 12.743, 19.078], [3.126, 16.257, 26.383], [3.118, 18.687, 25.364], [3.016, 18.755, 22.831], [4.99, 17.621, 21.183], [3.009, 16.216, 19.035], [5.129, 19.707, 26.734], [5.171, 22.17, 25.801], [5.259, 22.249, 23.279], [7.306, 21.283, 21.506], [5.615, 19.589, 18.804], [3.16, 23.238, 27.144], [3.12, 25.611, 26.016], [3.065, 25.733, 23.502], [5.067, 24.681, 21.808], [2.171, 23.267, 18.755], [1.975, 1.963, 16.981], [0.013, 0.039, 17.125], [2.022, 5.814, 17.012], [0.001, 3.901, 17.031], [1.947, 9.67, 16.935], [-0.023, 7.736, 17.039], [2.04, 13.576, 17.009], [-0.019, 11.584, 17.166], [0.039, 15.493, 16.994], [0.0, 1.938, 15.061], [0.0, 17.441, 15.061], [0.0, 5.814, 15.061], [2.014, 3.876, 15.061], [0.0, 9.69, 15.061], [2.014, 7.752, 15.061], [0.0, 13.565, 15.061], [2.014, 11.627, 15.061], [2.014, 15.503, 15.061], [2.014, 1.938, 13.046], [0.0, 0.0, 13.046], [2.014, 5.814, 13.046], [0.0, 3.876, 13.046], [2.014, 9.69, 13.046], [0.0, 7.752, 13.046], [2.014, 13.565, 13.046], [0.0, 11.627, 13.046], [0.0, 15.503, 13.046], [0.0, 1.938, 11.026], [0.0, 17.441, 11.026], [0.0, 5.814, 11.026], [2.014, 3.876, 11.026], [0.0, 9.69, 11.026], [2.014, 7.752, 11.026], [0.0, 13.565, 11.026], [2.014, 11.627, 11.026], [2.014, 15.503, 11.026], [2.014, 1.938, 8.994], [-2.014, 17.441, 8.994], [2.014, 5.814, 8.994], [0.0, 3.876, 8.994], [2.014, 9.69, 8.994], [0.0, 7.752, 8.994], [2.014, 13.565, 8.994], [0.0, 11.627, 8.994], [0.0, 15.503, 8.994], [0.0, 1.938, 6.956], [2.014, 0.0, 6.956], [0.0, 5.814, 6.956], [2.014, 3.876, 6.956], [0.0, 9.69, 6.956], [2.014, 7.752, 6.956], [0.0, 13.565, 6.956], [2.014, 11.627, 6.956], [2.014, 15.503, 6.956]]}}], "notes_on_the_results": {"notes": ["the sheet is polar, so its ionisation energy and affinity are those of the side that faces the contact; on the free sheet's far side the vacuum level differs from that side's by −1.36 eV, in r²SCAN", "a bond in the sheet has changed by over 10%, so the barriers only say where the free sheet's edges would lie"]}, "run_times": ["starting structure from the learned potential PET-MAD, 2 runs (70 to 79 atoms): 73 to 80 s each on 16 vCPUs (AMD EPYC).", "r²SCAN+rVV10 relaxation in our DFT code, 3 runs (70 to 79 atoms): 341 to 1,821 s each on 16 vCPUs (AMD EPYC).", "r²SCAN+rVV10 single point in our DFT code, 2 runs (70 to 79 atoms): 66 to 72 s each on 60 vCPUs (AMD EPYC).", "r²SCAN+rVV10 single points on the whole and its two parts in our DFT code, 2 runs (70 to 79 atoms): 224 to 301 s each on 16 vCPUs (AMD EPYC)."]}